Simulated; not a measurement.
{"formula": "Ag7PbP3S12", "space_group": "P2_1/c", "property": "relaxed structure and ground state", "method": {"name": "r²SCANh", "program": "dft", "in_general": "The crystal is relaxed with density functional theory in a plane-wave PAW code, using r²SCANh, a hybrid of r²SCAN with a tenth of exact exchange, with spin. DFT starts from a learned potential's guess (PET-MAD or PET-OMat) where that lies near the starting structure, and from the starting structure too where the guess goes far. A few collinear magnetic orders are tried wherever a moment survives, and the relaxation keeps the starting symmetry unless such an order lowers it. All this is at 0 K, for perfectly ordered crystals, without zero-point energy, spin–orbit coupling, a Hubbard U or long-range dispersion forces. Here r²SCAN relaxes each crystal first and searches its magnetic orders. r²SCANh then relaxes it again on a coarser k-mesh, and its energy is corrected to the usual mesh by the change that r²SCAN shows between the two. That leaves an error of about 2 meV per atom in an insulator, and up to 20 in a metal. Where both functionals give a crystal no moments and a gap of over 0.15 eV, and r²SCAN shows that the coarser mesh displaces its structure, that is corrected in the same way.", "caveats": ["Spin–orbit coupling, which is left out, may narrow this gap. In our tests on 186 insulators with lead, pooled over methods from PBE and r²SCAN to hybrids and G₀W₀, it took 0.3 eV off the gap in the median, and up to 1.4."]}, "values": {"volume_Å3_per_atom": 22.01, "density_g_per_cm3": 4.72, "formation_energy_eV_per_atom": -0.338, "band_gap_eV": 2.7, "least_direct_gap_eV": 2.74, "magnetic_order": "none"}, "structure": {"cell": {"a": 10.858, "b": 9.976, "c": 21.347, "beta": 118.89}, "sites": [["Ag", "4e", 0.0223, 0.1077, 0.4257], ["Ag", "4e", 0.0343, 0.608, 0.5704], ["Ag", "4e", 0.3228, 0.1132, 0.2416], ["Ag", "4e", 0.334, 0.6914, 0.086], ["Ag", "4e", 0.3578, 0.6365, 0.9176], ["Ag", "4e", 0.3837, 0.511, 0.53], ["Ag", "4e", 0.3866, 0.1029, 0.756], ["Pb", "4e", 0.0714, 0.5438, 0.286], ["P", "4e", 0.0294, 0.7439, 0.4182], ["P", "4e", 0.3141, 0.7473, 0.732], ["P", "4e", 0.3326, 0.2494, 0.4045], ["S", "4e", 0.0846, 0.2462, 0.6909], ["S", "4e", 0.1062, 0.2436, 0.042], ["S", "4e", 0.1194, 0.2379, 0.3515], ["S", "4e", 0.1431, 0.5662, 0.4354], ["S", "4e", 0.174, 0.604, 0.9597], ["S", "4e", 0.2011, 0.7109, 0.7842], ["S", "4e", 0.2404, 0.5828, 0.1696], ["S", "4e", 0.285, 0.5926, 0.6613], ["S", "4e", 0.3802, 0.0696, 0.8715], ["S", "4e", 0.4072, 0.2469, 0.012], ["S", "4e", 0.4224, 0.0947, 0.3766], ["S", "4e", 0.4797, 0.241, 0.1945]], "relaxed_in": "r²SCANh", "starting_structure": "a measured one from the Crystallography Open Database", "before_relaxation": {"space_group": "P2_1/c", "cell": {"a": 10.74, "b": 9.899, "c": 21.078, "beta": 118.68}, "sites": [["Ag", "4e", 0.0198, 0.1054, 0.4298], ["Ag", "4e", 0.0321, 0.6089, 0.5712], ["Ag", "4e", 0.3215, 0.1099, 0.2414], ["Ag", "4e", 0.3365, 0.6953, 0.0858], ["Ag", "4e", 0.3581, 0.6426, 0.9187], ["Ag", "4e", 0.3824, 0.5097, 0.5307], ["Ag", "4e", 0.3886, 0.1053, 0.7566], ["Pb", "4e", 0.0662, 0.5434, 0.2809], ["P", "4e", 0.0272, 0.7434, 0.417], ["P", "4e", 0.3133, 0.7493, 0.732], ["P", "4e", 0.3305, 0.2486, 0.4052], ["S", "4e", 0.0863, 0.2434, 0.6935], ["S", "4e", 0.1126, 0.2418, 0.0444], ["S", "4e", 0.115, 0.2376, 0.3516], ["S", "4e", 0.1424, 0.567, 0.4332], ["S", "4e", 0.173, 0.6031, 0.9599], ["S", "4e", 0.1973, 0.7095, 0.7837], ["S", "4e", 0.2389, 0.5788, 0.1696], ["S", "4e", 0.286, 0.5947, 0.66], ["S", "4e", 0.3788, 0.0693, 0.8726], ["S", "4e", 0.4021, 0.2494, 0.0137], ["S", "4e", 0.4211, 0.092, 0.3771], ["S", "4e", 0.4795, 0.2376, 0.1927]]}}, "measured": ["The calculation began from the structure of COD 4344998 (Fan et al., Inorganic Chemistry, 2017, doi:10.1021/acs.inorgchem.6b02667)."], "notes_on_the_results": {"notes": ["Relaxed Ag₇PbP₃S₁₂: space group P2_1/c, 92 atoms in the primitive cell, 22.01 Å³ per atom, 4.72 g/cm³", "Neighbours: Ag1 and Ag3 have 4 S at 2.55 to 2.68 Å and 1 Ag at 2.90 to 2.91 Å [AgS₄, with angles of 93 to 123°]. Ag2 has 4 S (3 at 2.47 to 2.55 and 1 at 3.26 Å) and 1 Ag at 2.91 Å [AgS₄, with angles of 78 to 135°; 2 more S at 3.63 to 3.71 Å]. Ag4 has 4 S (2 at 2.55, 1 at 2.67 and 1 at 2.89 Å) [AgS₄, with angles of 73 to 129°]. Ag5 has 4 S at 2.53 to 2.68 Å [AgS₄, with angles of 91 to 125°]. Ag6 has 3 S (2 at 2.47 and 1 at 2.63 Å) [AgS₃, flat, with angles of 103, 104 and 153°]. Ag7 has 5 S (3 at 2.52 to 2.55 and 2 at 3.12 to 3.21 Å) and 1 Ag at 2.90 Å [1 more S at 3.68 Å]. Pb has 6 S at 2.83 to 3.29 Å [2 more S at 3.58 to 3.63 Å]. P1, P2 and P3 have 4 S at 2.02 to 2.09 Å. S1 has 1 P at 2.05 Å, 2 Ag at 2.67 and 3.21 Å and 1 Pb at 2.88 Å. S2, S10 and S12 have 1 P at 2.02 to 2.03 Å and 2 Ag at 2.53 to 2.68 Å. S3 has 1 P at 2.03 Å, 2 Ag at 2.63 and 3.26 Å and 2 Pb at 3.28 and 3.29 Å. S4 and S9 have 1 P at 2.09 Å, 2 Ag at 2.47 to 2.55 Å and 1 Pb at 2.90 to 3.15 Å. S5, S7 and S11 have 1 P at 2.05 to 2.06 Å and 3 Ag at 2.55 to 2.68 Å. S6 has 1 P at 2.05 Å, 1 Ag at 2.62 Å and 1 Pb at 2.83 Å. S8 has 1 P at 2.07 Å and 4 Ag (2 at 2.47 to 2.58 and 2 at 2.89 to 3.12 Å). The shortest Ag–P distance is 3.28 Å and Pb–P 3.66 Å.", "DFT ends in this structure both from the starting structure and from a learned potential's guess. Those two relaxations were in r²SCAN, from whose result r²SCANh went on.", "Formation energy: −0.338 eV per atom, from fcc Ag (space group Fm-3m), fcc Pb (space group Fm-3m), black P (space group Cmce; measured enthalpies usually start from red P or else from white P, which lies higher) and orthorhombic S₈ (space group Fddd).", "Magnetism: no moments.", "r²SCAN had relaxed the crystal to 21.90 Å³ per atom.", "Band gap (r²SCANh): 2.70 eV, indirect, from Γ to the zone-boundary point k = (0.5, 0, 0). The least direct gap is 2.74 eV, at the zone-boundary point k = (0.5, 0, 0). Spin–orbit coupling, which is left out, may narrow this gap. In our tests on 186 insulators with lead, pooled over methods from PBE and r²SCAN to hybrids and G₀W₀, it took 0.3 eV off the gap in the median, and up to 1.4. On this structure r²SCAN's gap is 2.09 eV, and its least direct gap is 2.13 eV. Here k is in the reciprocal axes of the conventional cell."]}, "run_times": {"this_calculation": ["The learned potential PET-MAD, first guess at the structure, which DFT may not use (92 atoms): 18 s on 4 vCPUs (Intel Xeon).", "r²SCAN single point, 5 runs (92 atoms): from 18 s (2 k-points) to 2.5 min (24 k-points) on 16 vCPUs (AMD EPYC), summing to 5.7 min.", "r²SCAN relaxation, 2 runs (92 atoms): 61 s (4 k-points, 6 steps) and 3.5 min (8 k-points, 8 steps) on 16 vCPUs (Intel Xeon).", "r²SCANh relaxation (92 atoms, 2 k-points, 8 steps): 3.9 min on 32 vCPUs (Intel Xeon).", "r²SCAN single point with band energies, 3 runs (92 atoms, 8 k-points): from 37 s (bands at 10 k-points) to 2.4 min (bands at 39 k-points) on 16 vCPUs, summing to 4.1 min.", "r²SCANh single point with band energies (92 atoms, 4 k-points, bands at 1 k-point): 3.0 min on 32 vCPUs (AMD EPYC).", "Together these used 7.5 vCPU-hours."]}}